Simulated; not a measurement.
{"title": "A matched pair for the selective deposition of HfO₂: HfCp(NMe₂)₃, with MeSO₃H as the inhibitor, on Cu(111) and on HfO₂", "precursor": "HfCp(NMe₂)₃ [(cyclopentadienyl)tris(dimethylamido)hafnium]", "inhibitor": "MeSO₃H [methanesulfonic acid]", "co-reactant": "H₂O [water]", "series": ["Selective deposition: HfCp(NMe₂)₃ [(cyclopentadienyl)tris(dimethylamido)hafnium], after each inhibitor, on two surfaces. The first is bare Cu(111), and the second is amorphous HfO₂ with 6.7 OH per nm²"], "method": "Plane-wave PAW DFT, on periodic slabs. Learned potentials quenched any glass and proposed the poses and paths, and r²SCAN+rVV10 refined the lowest, so it gives the structures, bond lengths and charges. The other functionals' energies are single points on those structures, with hybrids only where the slab has a gap. A lower pose or path may exist, and only a few sorts of first reaction were searched. On a layer those were up to three sorts at what is left of the surface, and one attack on the inhibitor.", "known_errors": "Such calculations failed our test of whether they predict a measured selectivity. A kinetic rule, which we fixed beforehand, turned their energies into a call of growth on one surface, on the other, or with no selectivity. It was right for 22 of 50 published cases (44%), where always saying “no selectivity” is right for 25. Of the 25 selective cases it got 6 and had 3 backwards, and it called 9 of the other 25 selective. Where all the functionals agreed it was right for 19 of 38. On 24 further cases it got 11, as does that same guess. This tests the slabs, the energies and that rule together, and says nothing of any one energy's accuracy. The simpler comparisons of rates that are given here weren't tested themselves, and neither they nor the methods' agreement should be read as a forecast of whether or where a film grows. Each surface is one small, ideal patch, which is taken to stay as it is. A rate is that of the most reactive site that was found, however scarce, so a face with few such sites can seem as reactive as one with many. Steps, grain boundaries, dirt, later reactions, the precursor's decomposition in the gas and the growth of nuclei are left out, so a ratio of first steps' rates isn't a film's selectivity. This method's transition states missed our check against measurements: r²SCAN+rVV10 put 18 of 19, mostly of small molecules on silicon and metals, lower against the gas than experiments do, and was off by 0.38 eV on average (76% of their mean size, or 3.7 decades in a rate at 250 °C), and rev-vdW-DF2 by 0.30 eV (59%). A second check judged r²SCAN+rVV10's mean errors by pass marks that we fixed beforehand. Its measurements are mostly of small molecules, and its desorptions mostly of weakly bound ones, near 200 K. The 55 free-energy barriers to desorption from metals were 22% off, mostly too high, which passes, but is no better than guessing one value for all (rev-vdW-DF2 was 30% off, mostly too low, and misses). Without Au and Ag r²SCAN+rVV10's error is 32%, which would miss. The 31 on bare oxides and graphite were 18% off, which passes (rev-vdW-DF2 was 29% off, and misses). The 20 prefactors of desorption were 1.5 decades off, mostly too high, which only just passes, but is no better than guessing one value for all. The 16 free-energy barriers to a first reaction on metals were 26% off, mostly too low, which misses (rev-vdW-DF2 was 26% off, mostly too low, and misses). The 14 free-energy barriers to a layer's decomposition on metals were 51% off, mostly too high, which misses, and is no better than guessing one value for all (rev-vdW-DF2 was 50% off, and misses). The worst was four times too high, in a perfect layer that left its fragments no free site, and 3 more layers gave no value. The 10 chances that a precursor reacts at a collision were 4.2 decades off, too high in 8, which misses, and is no better than guessing one value for all (rev-vdW-DF2 was 4.0 decades off, too high in 8, and misses). About half of those references are our estimates from the dose that saturates a face, whereas the calculation is for its best site. The 12 chances that H₂ or CH₄ reacts at a collision with a metal were 1.6 decades off, too high in 12, which passes (rev-vdW-DF2 was 1.0 decades off, too high in 10, and passes). The 43 full layers' densities were 27% off, which misses. On metals the outcome was right for 42 of 43 molecules that react on heating, and 18 of 27 that leave whole, which misses. Another 5 of its slowest cases hadn't ended. No rate was checked for a precursor of Mo, Ru or Hf, on a native oxide, or for any precursor on a layer.", "definitions": "Energies are electronic ones, in eV, with no zero-point term. A binding energy, a top and a reaction energy count from the surface and the molecule apart, and are negative where they lie lower. A reaction's top is its highest saddle, or what stands in for one, and its products may lie higher still. Its barrier is that top above the whole molecule's bound state, as it's given. No barrier was searched between that state and the gas or a path's start, so the desorption barrier is taken as the binding's size. A reaction's values are those of the site where its path was followed, and its product may lie lower at another. A table of the fastest reaction's rates takes each method's own fastest at each temperature. But on a layer each reaction's way in from the gas was followed too, and gives the top where it's the harder step. A layer's loss counts from the intact layer, with any co-reactant apart. It's that of one of the better-held molecules, so a weaker one may go sooner, and the last ones later. A method that has no value for it is given r²SCAN+rVV10's in the fates. Those and the uptakes are a freshly dosed layer's, before any co-reactant. A star marks what is bound to the surface, and ·H a molecule or ligand that has taken up a hydrogen.", "rates": {"about": "Rates are by transition-state theory, from each named method's energies on r²SCAN+rVV10's structures, with a value for each temperature. The spread is the range of the methods' logarithms. rev-vdW-DF2 and optB88-vdW are close kin, so their agreement shows little. Gases are ideal, with their translation, rigid rotation, symmetry number and spin. Calculated vibrations are r²SCAN+rVV10's harmonic ones, of the whole molecule and of the surface's light atoms that it engages. A small imaginary one counts as real, and any under 50 cm⁻¹ is raised to that. Estimated vibrations come from a rule of ours, which turns a gas's rigid motions into soft vibrations and is fitted to calculated ones, so their prefactors are only typical ones. On 919 calculated states, most of them outside that fit, it misses the free energy's thermal part by 12% on average (about 13-fold in a rate at 280 °C), and by far more with bulky ligands, so it's shifted to match a like calculated state where there is one. For a bulky precursor that is bonded or reacting on an insulator's layer, that shift instead comes from fits of ours to how tightly its structure is held, made on about 4,000 calculated states. With each face left out in turn, they miss those states' thermal part by 5% on average (about threefold in a rate at 250 °C). They're less sure in the most crowded states, and at a top that is no saddle. On a conductor's layer the same fits are used, and are less sure, since they were made on insulators. They're corrected there by half of their mean miss on the clean face, for that precursor or else for others. Every site is taken to cover 0.2 nm², to match the calculated one, to ignore its neighbours and to trap each molecule that strikes it while it's empty. Desorption follows from that by detailed balance. “At once” marks a constant over kT/h, about 10¹³ s⁻¹, where this theory fails and no spread is given. A reaction's rate is how fast an unreacted site is converted for good, if that were its only reaction. A product can fall back until its by-product leaves, or until a further step uses it up, which is assumed to take a second. Only the time that a site spends unreacted is counted, so a rate can exceed that step's. A reaction with no barrier, whose product lies below the bound molecule, is taken straight from the gas, with no wait as that molecule, so its rate is an upper limit. A layer's group that leaves as a molecule counts as lost only once it's in the gas. An H atom that splits off an arriving molecule on a metal is assumed not to return. The rate includes the wait for a molecule, so it can't exceed the collisions, and methods that all reach that limit may still differ on the barrier. Tunnelling, other conformers and a weakly bound molecule's free gliding are left out, so the spread isn't the whole error. These are single steps on an ideal face, and not rates of growth.", "celsius": [150, 250, 350], "pressures_Pa": {"precursor": 10, "inhibitor": 100, "co-reactant": 100}}, "surfaces": {"Cu(111)": {"is": "bare Cu(111)", "work_function_eV": {"r²SCAN+rVV10": 4.93}}, "HfO₂": {"is": "amorphous HfO₂ with 6.7 OH per nm²", "note": "This is one patch of 1.2 nm² of one glass, whose sites differ from each other and from other patches'.", "slab's_band_edges_from_the_vacuum_eV": {"r²SCAN+rVV10": {"highest_filled": -5.69, "lowest_empty": -1.4}, "HSE06-D3(BJ)": {"highest_filled": -6.39, "lowest_empty": -1.07}}}}, "precursor_on_the_clean_surfaces": {"Cu(111)": {"cell": "0.88 nm², 64 atoms before the gas, 4×4 k-points and 510 eV", "doubts": ["Some of these results are doubtful; see the notes after them."], "whole_molecule": {"held_by": "3 bonds between its N and the face's Cu and 3 bonds between its Hf and the face's Cu", "shortest_distances_Å": {"its N to the face's Cu": 2.24, "its Hf to the face's Cu": 3.09}, "its_most_stretched_bond": "Hf–N, by 4%", "bader_charge_of_the_bound_molecule_e": 0.0, "binding_energy_eV": {"r²SCAN+rVV10": -1.37, "rev-vdW-DF2": -0.8, "optB88-vdW": -1.01, "spread": "0.57 eV (42%)"}, "vibrations": "calculated", "desorption": {"log10_prefactor_per_second_at_250_C": 21.4, "log10_rate_constant_per_second": {"r²SCAN+rVV10": [8.9, 10.8], "rev-vdW-DF2": [12.6, "at once", "at once"], "optB88-vdW": [10.1, 12.3, "at once"]}}}, "fastest_reaction_by_r²SCAN+rVV10_at_250_C": {"equation": "HfCp(NMe₂)₃ → C₁₁H₂₂HfN₃* + H*, by C–H scission", "doubts": ["Some of these results are doubtful; see the notes after them."], "sort": "scission of one of its C–H bonds", "lengths_at_its_top_Å": {"C–H, parting": 1.83}, "bader_charge_of_the_gas's_atoms_at_its_end_e": 0.03, "reaction_energy_eV": {"r²SCAN+rVV10": -0.87, "rev-vdW-DF2": -0.5, "optB88-vdW": -0.7, "spread": "0.37 eV (43%)"}, "vibrations": "calculated", "log10_prefactor_per_second_at_250_C": 15.0, "notes_on_the_results": {"doubts": ["By r²SCAN+rVV10 at 250 °C its H could return within a second, so its rate holds only if that H is carried off."]}}, "other_reactions": [{"equation": "HfCp(NMe₂)₃ → Hf(C₅H₅)(NMe₂)₂* + NMe₂*", "doubts": ["Some of these results are doubtful; see the notes after them."], "r²SCAN+rVV10": {"reaction_energy_eV": -1.3}, "notes_on_the_results": {"doubts": ["At 250 °C its product mostly falls back.", "On its path the molecule comes near its periodic image, so the values include that contact."]}}, {"equation": "HfCp(NMe₂)₃ → Hf(NMe₂)₃* + C₅H₅*", "doubts": ["Some of these results are doubtful; see the notes after them."], "r²SCAN+rVV10": {"reaction_energy_eV": -1.75}, "notes_on_the_results": {"doubts": ["Another proposed path, which might be lower, came to nothing in DFT.", "On its path the molecule comes near its periodic image, so the values include that contact.", "Its reaction energy is that of a lower form of the product, to which no way was calculated."]}}], "notes_on_the_results": {"doubts": ["The bound molecule comes within 2.3 Å of its periodic image, so its energy includes that contact."]}}, "HfO₂": {"doubts": ["Some of these results are doubtful; see the notes after them."], "whole_molecule": {"held_by": "1 bond between its Hf and the face's O, 1 bond between its N and the face's Hf and 1 hydrogen bond between its N and the face's H", "shortest_distances_Å": {"its Hf to the face's O": 2.12, "its N to the face's Hf": 2.43, "its N to the face's H": 1.7}, "its_most_stretched_bond": "Hf–N, by 14%", "bader_charge_of_the_bound_molecule_e": 0.07, "binding_energy_eV": {"r²SCAN+rVV10": -1.75, "rev-vdW-DF2": -1.42, "optB88-vdW": -1.76, "HSE06-D3(BJ)": -1.78, "ωB97M-V": -1.88, "spread": "0.46 eV (26%)"}, "vibrations": "calculated"}, "fastest_reaction_by_r²SCAN+rVV10_at_250_C": {"equation": "O–H* + HfCp(NMe₂)₃ → O–Hf(C₅H₅)(NMe₂)₂* + HNMe₂", "doubts": ["Some of these results are doubtful; see the notes after them."], "sort": "exchange of its NMe₂ with the face's O–H", "lengths_at_its_top_Å": {"O–H, parting": 1.12, "H–N, forming": 1.45, "Hf–O, forming": 2.11}, "reaction_energy_with_the_by_product_in_the_gas_eV": {"r²SCAN+rVV10": -1.68, "rev-vdW-DF2": -1.4, "optB88-vdW": -1.63, "HSE06-D3(BJ)": -1.87, "ωB97M-V": -1.83, "spread": "0.47 eV (28%)"}, "the_same_with_the_product_settled_to_a_lower_form_which_the_rates_do_not_use_eV": {"r²SCAN+rVV10": -1.89, "rev-vdW-DF2": -1.62, "optB88-vdW": -1.85, "HSE06-D3(BJ)": -2.09, "ωB97M-V": -2.02, "spread": "0.47 eV (25%)"}, "desorption_barrier_of_the_by_product_eV": {"r²SCAN+rVV10": 0.79, "optB88-vdW": 0.79, "HSE06-D3(BJ)": 0.6, "ωB97M-V": 0.87}, "vibrations": "calculated", "log10_prefactor_per_second_at_250_C": 12.5, "notes_on_the_results": {"doubts": ["Another proposed path, which might be lower, came to nothing in DFT."]}}, "other_reactions": [{"equation": "HfCp(NMe₂)₃ → Hf(C₅H₅)(NMe₂)₂* + NMe₂*", "doubts": ["Some of these results are doubtful; see the notes after them."], "r²SCAN+rVV10": {"reaction_energy_eV": -1.46}, "notes_on_the_results": {"doubts": ["No barrier was found.", "At 250 °C its product mostly falls back.", "Its path starts from a shallow minimum 1.08 eV above the bound molecule in r²SCAN+rVV10, so a molecule that has settled needs at least that much.", "On its path the molecule comes near its periodic image, so the values include that contact.", "Its reaction energy is that of a lower form of the product, to which no way was calculated."]}}, {"equation": "O–H* + HfCp(NMe₂)₃ → O–Hf(NMe₂)₃* + CpH", "doubts": ["Some of these results are doubtful; see the notes after them."], "r²SCAN+rVV10": {"reaction_energy_with_the_by_product_in_the_gas_eV": -0.36, "the_same_with_the_product_settled_to_a_lower_form_which_the_rates_do_not_use_eV": -1.19}, "notes_on_the_results": {"doubts": ["On its path the molecule comes near its periodic image, so the values include that contact."]}}], "notes_on_the_results": {"doubts": ["The face has rearranged under the bound molecule, in that 1 of its Hf–O bonds parted. The binding includes that, and no barrier to it was searched for."]}}}, "inhibitor_on_the_clean_surfaces": {"Cu(111)": {"cell": "0.88 nm², 64 atoms before the gas, 4×4 k-points and 540 eV", "whole_molecule": {"held_by": "1 bond between its O and the face's Cu", "shortest_distances_Å": {"its O to the face's Cu": 2.15}, "bader_charge_of_the_bound_molecule_e": -0.08, "binding_energy_eV": {"r²SCAN+rVV10": -0.71, "rev-vdW-DF2": -0.5, "optB88-vdW": -0.59, "spread": "0.21 eV (30%)"}, "vibrations": "calculated", "desorption": {"log10_prefactor_per_second_at_250_C": 16.6, "log10_rate_constant_per_second": {"r²SCAN+rVV10": [8.9, 10.4, 11.4], "rev-vdW-DF2": [11.4, 12.4, 13.1], "optB88-vdW": [10.4, 11.6, 12.4], "spread": [2.5, 2.0, 1.7]}}}, "fastest_reaction_by_r²SCAN+rVV10_at_250_C": {"equation": "MeSO₃H → O₃SMe* + H*, by O–H scission", "doubts": ["Some of these results are doubtful; see the notes after them."], "sort": "scission of its O–H bond", "lengths_at_its_top_Å": {"O–H, parting": 1.3}, "bader_charge_of_the_gas's_atoms_at_its_end_e": -1.02, "reaction_energy_eV": {"r²SCAN+rVV10": -1.72, "rev-vdW-DF2": -1.12, "optB88-vdW": -1.2, "spread": "0.60 eV (35%)"}, "vibrations": "calculated", "log10_prefactor_per_second_at_250_C": 12.7, "notes_on_the_results": {"doubts": ["By r²SCAN+rVV10 at 250 °C its H could return within a second, so its rate holds only if that H is carried off.", "Its reaction energy is that of a lower form of the product, to which no way was calculated."]}}, "other_reactions": [{"equation": "MeSO₃H → CH₃O₃S* + H*, by C–H scission", "doubts": ["Some of these results are doubtful; see the notes after them."], "r²SCAN+rVV10": {"reaction_energy_eV": -0.46}, "notes_on_the_results": {"doubts": ["Its reaction energy is that of a lower form of the product, to which no way was calculated."]}}]}, "HfO₂": {"whole_molecule": {"held_by": "1 hydrogen bond between its H and the face's O and 1 hydrogen bond between its O and the face's H", "shortest_distances_Å": {"its H to the face's O": 1.44, "its O to the face's H": 2.26}, "its_most_stretched_bond": "O–H, by 9%", "bader_charge_of_the_bound_molecule_e": -0.08, "binding_energy_eV": {"r²SCAN+rVV10": -1.21, "rev-vdW-DF2": -1.04, "optB88-vdW": -1.2, "HSE06-D3(BJ)": -1.32, "ωB97M-V": -1.21, "spread": "0.28 eV (23%)"}, "vibrations": "calculated", "desorption": {"log10_prefactor_per_second_at_250_C": 17.8, "log10_rate_constant_per_second": {"r²SCAN+rVV10": [4.2, 6.8, 8.6], "rev-vdW-DF2": [6.1, 8.4, 9.9], "optB88-vdW": [4.2, 6.8, 8.6], "HSE06-D3(BJ)": [2.9, 5.8, 7.7], "ωB97M-V": [4.1, 6.7, 8.5], "spread": [3.2, 2.6, 2.2]}}}, "fastest_reaction_by_r²SCAN+rVV10_at_250_C": {"equation": "OH* + MeSO₃H → O₃SMe* + H₂O (one of its paths)", "doubts": ["Some of these results are doubtful; see the notes after them."], "sort": "condensation of its O–H with the face's O–H group", "lengths_at_its_top_Å": {"O–H, parting": 1.55, "H–O, forming": 1.02, "Hf–O, forming": 3.07}, "reaction_energy_with_the_by_product_in_the_gas_eV": {"r²SCAN+rVV10": -1.02, "rev-vdW-DF2": -0.94, "optB88-vdW": -0.99, "HSE06-D3(BJ)": -1.17, "ωB97M-V": -1.06, "spread": "0.23 eV (23%)"}, "the_same_with_the_product_settled_to_a_lower_form_which_the_rates_do_not_use_eV": {"r²SCAN+rVV10": -1.36, "rev-vdW-DF2": -1.17, "optB88-vdW": -1.28, "HSE06-D3(BJ)": -1.43, "ωB97M-V": -1.43, "spread": "0.26 eV (19%)"}, "desorption_barrier_of_the_by_product_eV": {"r²SCAN+rVV10": 1.07, "rev-vdW-DF2": 0.94, "optB88-vdW": 0.98, "HSE06-D3(BJ)": 0.89, "ωB97M-V": 1.01, "spread": "0.18 eV (17%)"}, "vibrations": "calculated and estimated", "log10_prefactor_per_second_at_250_C": 12.7, "notes_on_the_results": {"doubts": ["Another proposed path, which might be lower, came to nothing in DFT."]}}, "other_reactions": [{"equation": "MeSO₃H → O₃SMe* + H*, by O–H scission", "r²SCAN+rVV10": {"reaction_energy_eV": -2.15}, "notes_on_the_results": {"doubts": ["No barrier was found."]}}, {"equation": "OH* + MeSO₃H → O₃SMe* + H₂O (one of its paths)", "r²SCAN+rVV10": {"reaction_energy_with_the_by_product_in_the_gas_eV": -0.12, "the_same_with_the_product_settled_to_a_lower_form_which_the_rates_do_not_use_eV": -1.05}, "notes_on_the_results": {"doubts": ["No barrier was found."]}}]}}, "inhibitor_layers": {"Cu(111)": {"form": "a layer of CH₃SO₃ from MeSO₃H, held by O–Cu bonds (MeSO₃H → CH₃SO₃* + ½ H₂)", "molecules_in_the_cell": 8, "molecules_per_nm2": 5.4, "height_Å": 4.7, "bonds_to_the_face": {"O–Cu": {"for_each_molecule": 2.5, "mean_Å": 2.07}}, "share_of_the_face_hidden_from_above": 0.98, "widest_opening_from_above_Å": 0.8, "widest_opening_with_one_missing_Å": 2.4, "energy_of_adding_the_first_eV": {"r²SCAN+rVV10": -1.39, "rev-vdW-DF2": -0.95, "optB88-vdW": -1.07, "spread": "0.44 eV (32%)"}, "loss_by_heat": {"equation": "CH₃O₃S* → CH₃O₂S* + O*", "doubts": ["An acid's layer on a metal may also decompose by C–H scission, which wasn't searched, and so may go far sooner than this.", "Some of these results are doubtful; see the notes after them."], "reaction_energy_eV": {"r²SCAN+rVV10": 0.86, "rev-vdW-DF2": 0.8, "optB88-vdW": 0.75, "spread": "0.11 eV (13%)"}, "vibrations": "calculated and estimated", "log10_rate_of_crossing_its_top_per_molecule_per_second": {"r²SCAN+rVV10": [-7.8, -3.8, -1.0], "rev-vdW-DF2": [-4.9, -1.4, 1.0], "optB88-vdW": [-4.7, -1.2, 1.1], "spread": [3.1, 2.6, 2.1]}, "notes_on_the_results": {"doubts": ["By r²SCAN+rVV10 at 250 °C its product mostly falls back, so its rate of crossing is an upper limit on its decomposing by this path.", "In CH₃O₃S* → CH₃O₂S* + O* nothing was followed to the gas. Its products lie where the path ended, which may be far above their lowest places. So the molecule may decompose nearly as fast as it crosses that top."]}}, "loss_by_H₂O": {"equation": "CH₃O₃S* + H₂O → MeSO₃H + OH*", "doubts": ["Some of these results are doubtful; see the notes after them."], "vibrations": "calculated", "notes_on_the_results": {"doubts": ["This is of H₂O's binding. The face has rearranged under the bound molecule, in that 1 of its Cu–O bonds parted. The binding includes that, and no barrier to it was searched for.", "The layer is crowded, in that its weakest molecule gains 0.5 eV less than a lone one in r²SCAN+rVV10. Any one molecule's loss can relieve that, so a fast loss may only thin the layer."]}}}, "HfO₂": {"form": "a layer of CH₃SO₃ from MeSO₃H, held by O–Hf bonds, in place of some of the face's OH (MeSO₃H + OH* → CH₃SO₃* + H₂O)", "molecules_in_the_cell": 5, "molecules_per_nm2": 4.2, "height_Å": 2.7, "bonds_to_the_face": {"O–Hf": {"for_each_molecule": 2.4, "mean_Å": 2.3}, "S–Hf": {"for_each_molecule": 0.2, "mean_Å": 3.12}}, "hydrogen_bonds": {"the face's O–H to its O": {"for_each_molecule": 0.2, "mean_Å": 1.81}}, "share_of_the_face_hidden_from_above": 0.82, "widest_opening_from_above_Å": 2.7, "widest_opening_with_one_missing_Å": 3.2, "face's_protons_left_in_the_cell": {"O–H": 3}, "energy_of_adding_the_first_eV": {"r²SCAN+rVV10": -1.36, "rev-vdW-DF2": -1.18, "optB88-vdW": -1.28, "HSE06-D3(BJ)": -1.43, "ωB97M-V": -1.42, "spread": "0.25 eV (18%)"}, "loss_by_heat": {"equation": "CH₃O₃S* + H* → MeSO₃H", "doubts": ["Some of these results are doubtful; see the notes after them."], "reaction_energy_with_the_by_product_in_the_gas_eV": {"r²SCAN+rVV10": 2.39, "rev-vdW-DF2": 2.01, "optB88-vdW": 2.21, "HSE06-D3(BJ)": 2.38, "ωB97M-V": 2.52, "spread": "0.51 eV (21%)"}, "vibrations": "calculated", "log10_rate_per_molecule_per_second": {"r²SCAN+rVV10": [-8.7, -3.5, 0.1], "rev-vdW-DF2": [-4.2, 0.2, 3.1], "optB88-vdW": [-6.6, -1.7, 1.5], "HSE06-D3(BJ)": [-8.6, -3.4, 0.1], "ωB97M-V": [-10.2, -4.7, -1.0], "spread": [6.0, 4.9, 4.1]}, "notes_on_the_results": {"doubts": ["Its saddle is that of one stage of the reaction, and wasn't joined to the reactants and the product, so a higher one may lie on the way.", "The layer is crowded, in that its weakest molecule gains 0.9 eV less than a lone one in r²SCAN+rVV10. Any one molecule's loss can relieve that, so a fast loss may only thin the layer."]}}, "loss_by_H₂O": {"equation": "CH₃O₃S* + H₂O → MeSO₃H + OH*", "doubts": ["Some of these results are doubtful; see the notes after them."], "vibrations": "calculated", "notes_on_the_results": {"doubts": ["Its saddle is that of one stage of the reaction, and wasn't joined to the reactants and the product, so a higher one may lie on the way.", "The layer is crowded, in that its weakest molecule gains 0.9 eV less than a lone one in r²SCAN+rVV10. Any one molecule's loss can relieve that, so a fast loss may only thin the layer."]}}}}, "precursor_on_a_full_layer": {"Cu(111)": {"cell": "1.48 nm², with 172 atoms in the slab and its layer, 2×2 k-points and a cutoff of 540 eV", "not_searched": ["The clean face's reaction HfCp(NMe₂)₃ → Hf(NMe₂)₃* + C₅H₅* wasn't searched here."], "whole_molecule": {"held_by": "no bond or hydrogen bond, going by distances", "shortest_distances_Å": {"its H to an inhibitor's O": 2.45}, "height_of_its_Hf_above_the_undisturbed_layer's_highest_heavy_atom_Å": 3.8, "bader_charge_of_the_bound_molecule_e": 0.03, "binding_energy_eV": {"r²SCAN+rVV10": -0.74, "optB88-vdW": -0.93}, "vibrations": "estimated", "desorption": {"log10_rate_constant_per_second": {"r²SCAN+rVV10": [11.6, "at once", "at once"], "rev-vdW-DF2": [12.9, "at once", "at once"], "optB88-vdW": [9.3, 11.2, 12.5], "spread": [3.6, null, null]}}}, "fastest_reaction_by_r²SCAN+rVV10_at_250_C": {"equation": "HfCp(NMe₂)₃ → C₁₁H₂₂HfN₃* + H*, by C–H scission", "doubts": ["Some of these results are doubtful; see the notes after them."], "sort": "scission of one of its C–H bonds", "lengths_at_its_top_Å": {"C–H, parting": 1.5}, "vibrations": "estimated", "log10_prefactor_per_second_at_250_C": 12.2, "notes_on_the_results": {"doubts": ["By r²SCAN+rVV10 at 250 °C its H could return within a second, so its rate holds only if that H is carried off.", "Its saddle wasn't followed down to the reactants and the products.", "The search met a form of the layer that lies 0.16 eV below the one that it was given, and its energies count from that.", "The search moved inhibitors by up to 2.6 Å across the face, and the energies include that. No barrier to those moves was calculated, so the layer may block more than this shows."]}}, "other_reactions": [{"equation": "HfCp(NMe₂)₃ → Hf(C₅H₅)(NMe₂)₂* + NMe₂*", "doubts": ["Some of these results are doubtful; see the notes after them."], "notes_on_the_results": {"doubts": ["At 250 °C its product mostly falls back.", "Its saddle wasn't followed down to the reactants and the products.", "The search met a form of the layer that lies 0.16 eV below the one that it was given, and its energies count from that.", "The search moved inhibitors by up to 3.3 Å across the face, and the energies include that. No barrier to those moves was calculated, so the layer may block more than this shows.", "The search drew one of the face's own Cu atoms 2.1 Å up, and the energies include that. No barrier to that was calculated.", "The search drew one of the face's own Cu atoms 2.0 Å up in the products, and the energies include that. No barrier to that was calculated.", "Other bonds changed too, or an inhibitor was pushed up, and the energies include that."]}}], "notes_on_the_results": {"doubts": ["The search met a form of the layer that lies 0.16 eV below the one that it was given, and its energies count from that."]}}, "HfO₂": {"note": "These take the layer as given, though r²SCAN+rVV10 doesn't show it to stay at 350 °C.", "not_searched": ["The clean face's reaction O–H* + HfCp(NMe₂)₃ → O–Hf(NMe₂)₃* + CpH wasn't searched here.", "The clean face's reaction HfCp(NMe₂)₃ → Hf(C₅H₅)(NMe₂)₂* + NMe₂* wasn't searched here."], "whole_molecule": {"held_by": "no bond or hydrogen bond, going by distances", "shortest_distances_Å": {"its H to an inhibitor's O": 2.36}, "height_of_its_Hf_above_the_undisturbed_layer's_highest_heavy_atom_Å": 2.4, "bader_charge_of_the_bound_molecule_e": 0.02, "binding_energy_eV": {"r²SCAN+rVV10": -0.77, "rev-vdW-DF2": -0.68, "optB88-vdW": -0.99, "HSE06-D3(BJ)": -0.87, "ωB97M-V": -0.89, "spread": "0.31 eV (40%)"}, "vibrations": "estimated", "desorption": {"log10_prefactor_per_second_at_250_C": 19.1, "log10_rate_constant_per_second": {"r²SCAN+rVV10": [11.3, 12.8, "at once"], "rev-vdW-DF2": [12.4, "at once", "at once"], "optB88-vdW": [8.6, 10.6, 12.0], "HSE06-D3(BJ)": [10.0, 11.8, 13.0], "ωB97M-V": [9.9, 11.6, 12.8], "spread": [3.8, null, null]}}}, "other_reactions": [{"equation": "O–H* + HfCp(NMe₂)₃ → O–Hf(C₅H₅)(NMe₂)₂* + HNMe₂", "doubts": ["Its way in between the inhibitors wasn't followed all the way from the gas, and may have a higher point.", "Some of these results are doubtful; see the notes after them."], "r²SCAN+rVV10": {"reaction_energy_with_the_by_product_in_the_gas_eV": 0.47}, "notes_on_the_results": {"doubts": ["Its saddle wasn't followed down to the reactants and the products.", "Its product is a neutral HfC₉H₁₈N₂O with no bond to the face or the layer, which could desorb. That wasn't calculated, so its rate isn't that of anything's staying, and leaves out any escape before that product falls back.", "The search moved inhibitors by up to 2.2 Å across the face, and the energies include that. No barrier to those moves was calculated, so the layer may block more than this shows.", "The search drew one of the face's own O atoms 2.9 Å up in the products, and the energies include that. No barrier to that was calculated.", "Other bonds changed too, or an inhibitor was pushed up, and the energies include that."]}}]}}, "precursor_on_a_layer_with_one_molecule_missing": {"Cu(111)": {"cell": "1.48 nm², with 164 atoms in the slab and its layer, 2×2 k-points and a cutoff of 540 eV", "not_searched": ["The clean face's reaction HfCp(NMe₂)₃ → Hf(NMe₂)₃* + C₅H₅* wasn't searched here."], "whole_molecule": {"held_by": "no bond or hydrogen bond, going by distances", "shortest_distances_Å": {"its H to an inhibitor's O": 2.33}, "height_of_its_Hf_above_the_undisturbed_layer's_highest_heavy_atom_Å": 3.1, "bader_charge_of_the_bound_molecule_e": 0.08, "binding_energy_eV": {"r²SCAN+rVV10": -0.86, "rev-vdW-DF2": -0.72, "optB88-vdW": -1.06, "spread": "0.34 eV (40%)"}, "vibrations": "estimated", "desorption": {"log10_prefactor_per_second_at_250_C": 19.1, "log10_rate_constant_per_second": {"r²SCAN+rVV10": [10.2, 11.9, 13.1], "rev-vdW-DF2": [11.8, "at once", "at once"], "optB88-vdW": [7.9, 10.0, 11.5], "spread": [3.9, null, null]}}}, "fastest_reaction_by_r²SCAN+rVV10_at_250_C": {"equation": "HfCp(NMe₂)₃ → C₁₁H₂₂HfN₃* + H*, by C–H scission", "doubts": ["Some of these results are doubtful; see the notes after them."], "sort": "scission of one of its C–H bonds", "lengths_at_its_top_Å": {"C–H, parting": 1.53}, "vibrations": "estimated", "log10_prefactor_per_second_at_250_C": 10.4, "notes_on_the_results": {"doubts": ["By r²SCAN+rVV10 at 250 °C its H could return within a second, so its rate holds only if that H is carried off.", "Its saddle wasn't followed down to the reactants and the products.", "The search met a form of the layer that lies 0.38 eV below the one that it was given, and its energies count from that.", "The search moved inhibitors by up to 2.4 Å across the face, and the energies include that. No barrier to those moves was calculated, so the layer may block more than this shows."]}}, "other_reactions": [{"equation": "HfCp(NMe₂)₃ → Hf(C₅H₅)(NMe₂)₂* + NMe₂*", "doubts": ["Some of these results are doubtful; see the notes after them."], "notes_on_the_results": {"doubts": ["At 250 °C its product mostly falls back.", "Its saddle wasn't followed down to the reactants and the products.", "The search met a form of the layer that lies 0.38 eV below the one that it was given, and its energies count from that.", "The search moved inhibitors by up to 3.9 Å across the face, and the energies include that. No barrier to those moves was calculated, so the layer may block more than this shows."]}}, {"equation": "[CH₃O₃S]* + HfCp(NMe₂)₃ → NMe₂* + [CH₃O₃S]Hf(C₅H₅)(NMe₂)₂*, where the inhibitor's group is in square brackets", "doubts": ["Some of these results are doubtful; see the notes after them."], "notes_on_the_results": {"doubts": ["Its saddle wasn't followed down to the reactants and the products.", "The search met a form of the layer that lies 0.38 eV below the one that it was given, and its energies count from that."]}}], "notes_on_the_results": {"doubts": ["The search met a form of the layer that lies 0.38 eV below the one that it was given, and its energies count from that."]}}, "HfO₂": {"note": "These take the layer as given, though r²SCAN+rVV10 doesn't show it to stay at 350 °C.", "not_searched": ["The clean face's reaction O–H* + HfCp(NMe₂)₃ → O–Hf(NMe₂)₃* + CpH wasn't searched here.", "The clean face's reaction HfCp(NMe₂)₃ → Hf(C₅H₅)(NMe₂)₂* + NMe₂* wasn't searched here."], "whole_molecule": {"held_by": "no bond or hydrogen bond, going by distances", "shortest_distances_Å": {"its N to an inhibitor's H": 2.31}, "height_of_its_Hf_above_the_undisturbed_layer's_highest_heavy_atom_Å": 1.6, "bader_charge_of_the_bound_molecule_e": 0.03, "binding_energy_eV": {"r²SCAN+rVV10": -0.92, "rev-vdW-DF2": -0.74, "optB88-vdW": -1.13, "HSE06-D3(BJ)": -1.05, "ωB97M-V": -1.04, "spread": "0.39 eV (42%)"}, "vibrations": "estimated", "desorption": {"log10_prefactor_per_second_at_250_C": 19.1, "log10_rate_constant_per_second": {"r²SCAN+rVV10": [9.5, 11.3, 12.6], "rev-vdW-DF2": [11.6, "at once", "at once"], "optB88-vdW": [7.0, 9.3, 10.9], "HSE06-D3(BJ)": [7.9, 10.1, 11.5], "ωB97M-V": [8.1, 10.2, 11.6], "spread": [4.6, null, null]}}}, "fastest_reaction_by_r²SCAN+rVV10_at_250_C": {"equation": "O–H* + HfCp(NMe₂)₃ → O–Hf(C₅H₅)(NMe₂)₂* + HNMe₂", "doubts": ["Some of these results are doubtful; see the notes after them."], "sort": "exchange of its NMe₂ with the face's O–H", "lengths_at_its_top_Å": {"O–H, parting": 1.73, "H–N, forming": 1.03, "Hf–O, forming": 2.55}, "vibrations": "estimated", "log10_prefactor_per_second_at_250_C": 10.8, "notes_on_the_results": {"doubts": ["Its saddle is so flat that the precursor's and the reacting atoms' vibrations show no unstable mode, so it may be only a shoulder.", "The search met a form of the layer that lies 0.36 eV below the one that it was given, and its energies count from that.", "Other bonds changed too, or an inhibitor was pushed up, and the energies include that."]}}, "notes_on_the_results": {"doubts": ["The search met a form of the layer that lies 0.36 eV below the one that it was given, and its energies count from that."]}}}, "comparison": {"about": "These are calculated steps on ideal slabs, and no forecast of whether or where a film grows, even where the methods agree. A rule that we built on such steps called 22 of 50 published cases of selective deposition rightly (44%), where always saying “no selectivity” gets 25. What follows comes from the same states as the rates above. The precursor's uptake is how often an empty site gains it for at least a second. Where the bound molecule stays that long, every collision is assumed to count, less any that a calculated saddle before that state turns back. Otherwise it's the collisions times the chance of its likeliest reaction that leaves its central atom there. It has a range where a product can fall back or carry that atom off, or where the whole molecule, if it ignored its neighbours, would fill most sites but leaves within a second, as the further step that uses that state up takes a second or no time. Where r²SCAN+rVV10 has a by-product leave within that second, its calculated exit is the further step, and gives no range. By our own criterion the inhibitor stays where a lone molecule takes the layer's form within 100 s at 100 Pa, and then can't return to the gas within a second. A form that loses an H to a metal, or an acidic one to a bare metallic nitride's N or a metal's adsorbed O (whose hop to the metal is assumed), stays instead unless it's over 0.2 eV uphill in free energy, with that H adsorbed or gone as H₂ at 0.1 Pa, and always where we lack the H's energy. The layer is then taken to be complete, unless heat removes one of its molecules, or takes one over the top of a scission on a metal (other than a β hydrogen's), within a second, which may only thin it, and the precursor then has no rate. Nor has it where a form that wouldn't last crosses such a top, or loses one of two fragments other than H, sooner than it returns to the gas. Otherwise, where no form stays the surface is taken to be clean, though a few molecules may still break there, and where only another form does, whose layer wasn't calculated, the precursor has no rate. A layer is full by our own cut-off on what a further molecule gains, and a missing molecule's site is as it was before the inhibitor came. Further bonds, cross-links and reactions of a molecule's leftover ligands are left out, and only a few sorts of loss were searched. A form that has given off a by-product is assumed not to return, though on a hydroxylated oxide it might, by taking a neighbouring OH's proton.", "the_inhibitor's_fate": {"Cu(111)": {"note": "These leave out a possible way of decomposing, which wasn't searched.", "r²SCAN+rVV10": ["stays", "stays", "stays"], "rev-vdW-DF2": ["stays but may not fill its layer", "stays but may not fill its layer", "thins or decomposes"], "optB88-vdW": ["stays", "stays", "thins or decomposes"]}, "HfO₂": {"r²SCAN+rVV10": ["stays", "stays", "thins or decomposes"], "rev-vdW-DF2": ["stays", "thins or decomposes", "thins or decomposes"], "optB88-vdW": ["stays", "stays", "thins or decomposes"], "HSE06-D3(BJ)": ["stays", "stays", "thins or decomposes"], "ωB97M-V": ["stays", "stays", "stays"]}}, "log10_of_the_precursor's_uptake_on_Cu(111)_over_that_on_HfO₂": {"without the inhibitor": {"r²SCAN+rVV10": [0.0, -0.1, -0.8], "rev-vdW-DF2": [-1.6, -2.5, -2.8], "optB88-vdW": [-0.1, -0.8, -1.6], "spread": [1.6, 2.4, 2.0]}}, "at_250_C": {"the inhibitor": "By r²SCAN+rVV10, on Cu(111) the inhibitor stays, and on HfO₂ it stays. On Cu(111) the layer's form lasts only if the H that it loses is carried off. On Cu(111) H₂O removes a better-held molecule of the layer in about 10^1 s (CH₃O₃S* + H₂O → MeSO₃H + OH*, +0.8 eV), which may only thin it, as it's crowded. What that leaves can differ from the calculated gap. On Cu(111) the layer may decompose far sooner than calculated, by a scission that wasn't searched. By rev-vdW-DF2, on HfO₂ it thins or decomposes. The film's own surface is like HfO₂, so in this model further doses of the inhibitor would fare on the film as they do there.", "without the inhibitor": "By r²SCAN+rVV10, on Cu(111) the precursor is taken up by reacting (HfCp(NMe₂)₃ → C₁₁H₂₂HfN₃* + H*, by C–H scission), at about 10^4 s⁻¹. On Cu(111) that holds only if the H that it loses doesn't return, which is unlikely unless it reacts further, as the step is uphill in free energy even with that H gone as H₂. On HfO₂ the precursor is taken up by reacting (O–H* + HfCp(NMe₂)₃ → O–Hf(C₅H₅)(NMe₂)₂* + HNMe₂), at about 10^4 s⁻¹. Its calculated uptake is within tenfold on the two by r²SCAN+rVV10 and optB88-vdW, but at least tenfold faster on HfO₂ by rev-vdW-DF2. It's over 1 s⁻¹ on both by all 3 methods."}}, "run_times": {"about": "Measured hours of all the calculations that this pair draws on, most of which other records share. A card is a GPU.", "programs": ["dft", "dft", "PET-MAD-S 1.6.0", "dft-python", "simple-dftd3 1.7"], "r²SCAN+rVV10": {"core_hours": 3114.62, "card_hours": 0.13}, "rev-vdW-DF2": {"core_hours": 302.98}, "optB88-vdW": {"core_hours": 331.25}, "HSE06-D3(BJ)": {"core_hours": 69.68, "card_hours": 0.25}, "ωB97M-V": {"core_hours": 371.97, "card_hours": 0.54}, "searches, and other runs": {"core_hours": 1737.06, "card_hours": 0.48}}}